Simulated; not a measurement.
{"formula": "PbS3O10", "space_group": "Pbcn", "property": "refractive index and optical absorption", "method": {"name": "r²SCAN by independent particles, moved to HSE06's gap, without excitons, local fields, phonons or spin–orbit coupling", "program": "dft", "known_error": "In our tests on 54 crystals with direct gaps over 1.2 eV, it missed the refractive index measured below the gap by 3% on average, while Abbe numbers were about a quarter too high, and absorption near the edge was often only half the measured."}, "notes": ["If p, d or f levels of Pb form a band edge, spin–orbit coupling mixes them, which can brighten a weak or forbidden transition, though not one that parity forbids.", "The onsets share the error of HSE06's gap. In our tests on 56 compounds of Tl, Pb or Bi, HSE06 without spin–orbit coupling missed the measured gap by 0.5 eV on average, and was usually too wide.", "Coordinates of k are in the reciprocal axes of the conventional cell.", "The remaining notes are on the crystal's structure and ground state.", "The gap in r²SCAN is typically 20 to 30% too narrow, by our tests.", "With spin–orbit coupling a gap in r²SCAN is usually too narrow, so it needn't be nearer the real one than the gap without."], "caution": "Some of these results are doubtful; see the notes after them.", "structure": {"cell": {"a": 11.059, "b": 8.636, "c": 8.049}, "sites": [["Pb", "4c", 0, 0.211, 0.25], ["S", "4c", 0, 0.7857, 0.25], ["S", "8d", 0.1745, 0.4302, 0.597], ["O", "8d", 0.0071, 0.13, 0.9022], ["O", "8d", 0.1037, 0.4292, 0.0992], ["O", "8d", 0.1122, 0.3236, 0.755], ["O", "8d", 0.1608, 0.3368, 0.45], ["O", "8d", 0.2052, 0.0569, 0.1623]], "relaxed_in": "r²SCAN", "starting_structure": "a calculated one from the Materials Project"}, "values": {"refractive_index_at_long_wavelengths": 1.7, "electronic_permittivity": 2.91, "refractive_index_at_589_nm": 1.72, "refractive_index_at_589_nm_by_polarisation": {"along a": 1.72, "along b": 1.72, "along c": 1.73}, "birefringence_at_long_wavelengths": 0.004, "birefringence_at_589_nm": 0.004, "abbe_number": 55, "onset_of_direct_absorption_at_1_per_μm_eV": 6.78, "onset_above_band_gap_eV": 0.06, "onset_of_direct_absorption_at_10_per_μm_eV": 7.02, "direct_absorption_at_589_nm_per_μm": 0, "efficiency_of_an_ideal_solar_cell_0.5_μm_thick_by_direct_absorption_percent": 0.0}, "ground_state": {"method": "r²SCAN", "program": "dft", "energy_above_hull_meV_per_atom": 0, "magnetic_order": "none"}, "notes_on_the_results": {"notes": ["Every transition is moved up by 1.10 eV, which makes the least direct gap 6.76 eV, as in HSE06. The band gap in HSE06 is 6.72 eV, and without phonons nothing is absorbed between the two.", "The transition across r²SCAN's least direct gap, at a point near k = (0.3, 0.5, 0.4), is weak: its Kane energy 2|p|²/m is 0.16 eV, as a mean over polarisations (0.21 along a, 0.19 along b and 0.09 along c). That is summed over the 2 transitions within about 0.03 eV of the lowest. The first transition at that point whose mean Kane energy is 1 eV or more lies 0.67 eV higher.", "The polarisations' onsets lie close together: their spread, from where one reaches 1 per μm to where all do, is 0.01 eV.", "Up to 14 eV, the mean ε₂, smoothed by 0.1 eV, has peaks of 2.7 at 7.9 eV, 4.4 at 9.4 eV, 3.2 at 11.3 eV and 2.8 at 12.5 eV.", "Spin–orbit coupling, which is left out, narrows the least direct gap by 0.84 eV, and may move the onsets by as much.", "The remaining notes are on the crystal's structure and ground state.", "The ground state's band edges weren't searched for again with spin–orbit coupling, so its gap with that may be too wide."]}, "run_times": {"this_property": ["HSE06 single point with band energies (56 atoms, 8 k-points, bands at 6 k-points): 28 s on 32 vCPUs (AMD EPYC).", "r²SCAN single point with independent-particle optics (56 atoms, 24 k-points, 12-point k-mesh for the optics, 360 bands, k·p interpolation between the k-points): 44 s on 16 vCPUs (AMD EPYC).", "r²SCAN single point with independent-particle optics (56 atoms, 24 k-points, 1 k-point for the optics, 113 empty bands): 30 s on 16 vCPUs (AMD EPYC).", "Together these used 35 vCPU-minutes."]}}